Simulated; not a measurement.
{"formula": "CdBrCl2", "space_group": "P-1", "property": "band gap", "method": {"name": "HSE06, without phonons or spin–orbit coupling, but for the values that name the coupling", "program": "dft", "known_error": "In our tests on 31 oxides and halides of Zn, Cd, Ga, In, Ge, Sn or Sb, HSE06's gap was nearly always narrower than the measured one, by 0.55 eV on average."}, "notes": ["Coordinates of k are in the reciprocal axes of the conventional cell."], "values": {"band_gap_eV": 2.68, "gap_type": "indirect, but nearly direct", "valence_top_at": "zone-boundary point k = (0, 0.5, −0.5)", "conduction_bottom_at": "zone-boundary point k = (0, 0.5, 0)", "least_direct_gap_eV": 2.69, "least_direct_gap_at": "zone-boundary point k = (0, 0.5, 0)", "band_gap_with_spin_orbit_eV": 2.63}, "structure": {"cell": {"a": 3.859, "b": 6.587, "c": 9.318, "alpha": 96.08, "beta": 80.22, "gamma": 90.06}, "sites": [["Cd", "2i", 0.2501, 0.2501, 0.498], ["Br", "2i", 0.0769, 0.6656, 0.9868], ["Cl", "2i", 0.1859, 0.9427, 0.6591], ["Cl", "2i", 0.3143, 0.5628, 0.3442]], "relaxed_in": "r²SCAN+rVV10", "starting_structure": "a calculated one from the Alexandria database"}, "ground_state": {"method": "r²SCAN+rVV10", "program": "dft", "energy_above_hull_meV_per_atom": 49, "band_gap_eV": 1.65, "magnetic_order": "none"}, "notes_on_the_results": {"notes": ["The gap with spin–orbit coupling is HSE06's, less the 0.05 eV that the coupling takes from the gap in r²SCAN on this structure."]}, "run_times": {"this_property": ["HSE06 single point with band energies (8 atoms, 48 k-points, bands at 4 k-points): 22 s on 16 vCPUs (Intel Xeon).", "r²SCAN single point (8 atoms, 48 k-points): 7 s on 4 vCPUs (Intel Xeon).", "r²SCAN single point (8 atoms, 180 k-points): 4 s on 16 vCPUs (AMD EPYC).", "r²SCAN single point with band energies (8 atoms, 48 k-points, bands at 153 k-points): 4 s on 16 vCPUs (AMD EPYC).", "r²SCAN single point with band energies (8 atoms, 48 k-points, bands at 59 k-points): 14 s on 4 vCPUs (Intel Xeon).", "r²SCAN+SOC single point with band energies (8 atoms, 48 k-points, with a search for the band edges over many further k-points): 13 s on 16 vCPUs (Intel Xeon).", "Together these used 13 vCPU-minutes.", "Of these, the runs added for a study of the band edges with spin–orbit coupling (methods run: r²SCAN, r²SCAN+SOC) used 7.0 vCPU-minutes.", "A calculation may also rest on runs that weren't added for it."]}}